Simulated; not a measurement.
{"formula": "CrMn3", "space_group": "P-4m2", "property": "electric field gradients and quadrupole couplings", "method": {"name": "r²SCAN", "program": "dft", "known_error": "In our tests on 74 crystals, none a known magnet or with a U, 83 quadrupole couplings lay typically 10% from the measured ones, but small ones can be far off, and in four salts with nearly degenerate d orbitals Fe's Mössbauer splittings were mostly 1.6 to 3 times too large."}, "notes": ["The gradients are for atoms at rest. Vzz is the tensor's principal value of largest size. A coupling is the size of eQVzz/h, for the isotope's tabulated quadrupole moment Q (Stone, IAEA, INDC(NDS)-0833, 2021). A site's number counts its element's sites in the structure's order.", "The gradients are those of the magnetic state, whose order, uneven filling of the orbitals or slight distortion can give a site a gradient or an asymmetry that the structure's symmetry forbids. Where it makes a site's atoms differ, the largest is given. An NQR line leaves out the hyperfine field of that order, which would split it.", "The remaining notes are on the crystal's structure and ground state.", "r²SCAN puts the magnetic metals Cr, Fe and Co too low in energy beside many of their compounds, so one that has been made can seem unstable, most of all where that element is among its competing phases.", "r²SCAN can give a metal moments that are too large, or that the real one lacks, and can choose the wrong order.", "r²SCAN's large moments on Mn made several metals' volumes over 5% too large in our tests."], "caution": "Some of these results are doubtful; see the notes after them.", "values": {"sites": {"Cr": {"Vzz_1e21_V_per_m2": 1.55, "asymmetry": 0.16, "isotope": "53Cr", "quadrupole_coupling_size_MHz": 5.61, "highest_NQR_line_MHz": 2.82}, "Mn1": {"Vzz_1e21_V_per_m2": 3.76, "asymmetry": 0.0, "Vzz_axis": "along c (towards a neighbouring Mn)", "isotope": "55Mn", "quadrupole_coupling_size_MHz": 30.0, "highest_NQR_line_MHz": 9.0}, "Mn2": {"Vzz_1e21_V_per_m2": 0.35, "asymmetry": 0.0, "Vzz_axis": "along c (towards a neighbouring Mn)", "isotope": "55Mn", "quadrupole_coupling_size_MHz": 2.78, "highest_NQR_line_MHz": 0.833}, "Mn3": {"Vzz_1e21_V_per_m2": 2.05, "asymmetry": 0.86, "Vzz_axis": "at right angles to c", "isotope": "55Mn", "quadrupole_coupling_size_MHz": 16.3, "highest_NQR_line_MHz": 4.43}}}, "structure": {"cell": {"a": 4.965, "c": 4.771}, "sites": [["Cr", "2g", 0, 0.5, 0.2257], ["Mn", "1a", 0, 0, 0], ["Mn", "1d", 0, 0, 0.5], ["Mn", "4k", 0.252, 0.5, 0.7415]], "relaxed_in": "r²SCAN", "starting_structure": "a calculated one from the Alexandria database"}, "ground_state": {"method": "r²SCAN", "program": "dft", "energy_above_hull_meV_per_atom": 118, "magnetic_order": "ferrimagnetic"}, "notes_on_the_results": {"notes": ["By Löwdin's projections, Mn1's d orbitals hold 5.66 electrons, and dxy + dx²−y² − (dxz + dyz)/2 − dz² is +0.03, with z along the axis of Vzz; Mn2's d orbitals hold 5.52 electrons, and dxy + dx²−y² − (dxz + dyz)/2 − dz² is −0.09, with z along the axis of Vzz; Mn3's d orbitals hold 5.64 electrons, and dxy + dx²−y² − (dxz + dyz)/2 − dz² is +0.08, with z along the axis of Vzz. These counts move charge from anions to cations, so they compare only between sites with like neighbours, and to about 0.03 electron. A positive imbalance makes Vzz more positive, but uneven p orbitals, which aren't counted, often outweigh it.", "At Cr, a coarser mesh of k-points may change the gradient by up to a quarter, or by 0.04 × 10²¹ V/m² where it is small.", "Where the asymmetry is near 1, Vzz's sign and axis say little.", "The remaining notes are on the crystal's structure and ground state.", "The crystal's relaxation began in space group Pm-3n with 8 atoms in the primitive cell, and didn't keep that symmetry.", "Another structure of this formula, one built by analogy in space group Fm-3m, lies 98 meV per atom below the crystal.", "A non-collinear magnetic order, of which none was calculated, is likely to be lower.", "Against the structure on which the magnetic orders were first compared, the lowest one's relaxation strains the crystal by up to 2.9% and shifts atoms by up to 0.12 Å."]}, "run_times": {"this_property": ["r²SCAN single point with electric field gradients, 2 runs (8 atoms, spin-polarised): 29 s (1,568 k-points) and 49 s (3,380 k-points) on 16 vCPUs (AMD EPYC).", "r²SCAN single point (8 atoms, 686 k-points, spin-polarised): 49 s on 4 vCPUs (AMD EPYC).", "Together these used 24 vCPU-minutes."]}}